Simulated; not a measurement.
{"formula": "Zn2GaPN4", "space_group": "I-4", "property": "point defect", "of": {"defect": "N vacancy"}, "method": {"name": "HSE06 supercell at one k-point, with the atoms held where r²SCAN left them after a search in PBEsol, and corrected for its size", "program": "VASP 6.6.1, with our DFT code for the band gap and the permittivities, and pydefect 0.10.1 for the correction", "known_error": "Seven anion vacancies' levels were 0.5 eV from measured ones on average."}, "notes": ["Charges from +3 to −3 were calculated, in a supercell of 80 atoms whose images lie 9.6 Å apart. There, at one mean-value k-point, away from Γ, VASP relaxed 18 defect structures with PBEsol, and then, with r²SCAN, the best at each charge that the defect held. A relaxation stops, often at its first step in the second functional, once it is predicted to gain under 4 meV more in the first or 8 meV in the second, and that gain is counted. One that runs out of steps may have up to 50 meV left. The size correction (after Kumagai and Oba) uses a static permittivity of 9.9 to 10.0 by axis.", "The remaining notes are on the crystal's structure and ground state.", "The gap in r²SCAN is typically 20 to 30% too narrow, by our tests."], "caution": "Some of these results are doubtful; see the notes after them.", "structure": {"cell": {"a": 4.471, "c": 8.479}, "sites": [["Zn", "2a", 0, 0, 0], ["Zn", "2c", 0, 0.5, 0.25], ["Ga", "2b", 0, 0, 0.5], ["P", "2d", 0, 0.5, 0.75], ["N", "8g", 0.2047, 0.7216, 0.6363]], "relaxed_in": "r²SCAN", "starting_structure": "a calculated one from the Alexandria database"}, "values": {"host_band_gap_eV": 3.88, "stable_charges": [3, 1, 0, -1], "further_charges_may_be_stable": true, "transition_levels": [{"charges": "+3/+1", "above_valence_band_eV": 0.52, "below_conduction_band_eV": 3.36}, {"charges": "+1/0", "above_valence_band_eV": 2.52, "below_conduction_band_eV": 1.36}, {"charges": "0/-1", "above_valence_band_eV": 3.04, "below_conduction_band_eV": 0.85}]}, "ground_state": {"method": "r²SCAN", "program": "our DFT code", "energy_above_hull_meV_per_atom": 12, "magnetic_order": "none"}, "notes_on_the_results": {"notes": ["VASP then ran HSE06 on five of the defect's structures and on the perfect cell, with the atoms held. Those are the states that were stable in r²SCAN or might become so, and the hybrid hasn't tested any other charge. The valence-band top is the perfect cell's highest level, moved by r²SCAN's step from its k-point to the true top, and the gap of 3.9 eV is HSE06's by our DFT code.", "As the Fermi level rises through the gap, the defect's charge goes from +3 to +1, then 0, then −1. (+3/+1) lies 0.52 eV above the valence-band top and 3.36 eV below the conduction-band bottom. It takes more than one electron at once, but there the charge +2 lies 0.09 eV higher, so near that a negative U isn't shown. (+1/0) lies 2.52 eV above the valence-band top and 1.36 eV below the conduction-band bottom. (0/−1) lies 3.04 eV above the valence-band top and 0.85 eV below the conduction-band bottom.", "Counting from the valence-band top, the study from r²SCAN's energies, in the same gap, has (+3/+1) at 0.55 eV; (+1/0) at 2.46 eV; (0/−1) at 3.09 eV.", "At a charge of +3, its nearest P (at first 1.66 Å away) moves about 0.45 Å outwards, its nearest Ga (at first 1.93 Å away) moves about 0.4 Å outwards, and its nearest Zn (at first 2.02 Å away) moves about 0.3 Å outwards. At a charge of +1, its nearest P (at first 1.66 Å away) moves about 0.05 Å outwards, its nearest Ga (at first 1.93 Å away) moves about 0.05 Å inwards, and its nearest Zn (at first 2.02 Å away) moves about 0.05 Å outwards. At a charge of 0, with one unpaired electron and 33% of the atoms' spin on one P, its nearest P (at first 1.66 Å away) moves about 0.1 Å outwards, its nearest Ga (at first 1.93 Å away) moves about 0.15 Å inwards, and its nearest Zn (at first 2.02 Å away) moves about 0.15 Å inwards. At a charge of −1, its nearest P (at first 1.66 Å away) moves about 0.05 Å outwards, its nearest Ga (at first 1.93 Å away) moves about 0.15 Å inwards, and its nearest Zn (at first 2.02 Å away) moves about 0.3 Å inwards.", "HSE06 often makes so wide a gap too narrow, by a few tenths of an eV or, in the widest, by over 2 eV, so levels may lie further from one edge or both than is given, and one just inside the true gap may be missed.", "The remaining notes are on the crystal's structure and ground state.", "The crystal lies 12 meV per atom above another structure of this formula, one from our own calculations in space group Pc."]}, "run_times": {"this_property": ["Our DFT code, r²SCAN single point (8 atoms, 5×5×5 k-mesh): 6 s on 4 vCPUs (AMD EPYC).", "Our DFT code, HSE06 single point with band energies (8 atoms, 5×5×5 k-mesh, bands at 3 k-points): 32 s on 16 vCPUs (AMD EPYC).", "Our DFT code, r²SCAN single point with band energies (8 atoms, 245 k-points, bands at 4 k-points): 9 s on 4 vCPUs (AMD EPYC).", "Our DFT code, r²SCAN DFPT Γ-point phonons, permittivity and Born charges with their ground state (8 atoms, 5×5×5 k-mesh, further k-points of its own for the field's response): 9 s on 16 vCPUs (AMD EPYC).", "pydefect, finite-size charge corrections, 25 runs: 2 to 3 s each on 4 vCPUs (AMD EPYC), summing to 62 s.", "Its runs, timed or not, include those on the perfect crystal, and the semilocal search for the defect's structures."]}}